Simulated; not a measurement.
{"formula": "AgCuCdSiSe4", "space_group": "I-4", "property": "surface energy and band edges", "of": {"face": "(1 0 3)", "terminations": ["half a plane of Ag, with Se at 0.27 Å beneath it as cut", "half a plane of Ag, with Se at 0.45 Å beneath it as cut"]}, "method": {"name": "r²SCAN on a slab", "program": "dft"}, "notes": ["The cut leaves half of one plane on each side, and a face that ends in a whole plane can have very different values.", "The cut breaks 3.3 Ag–Se (2.63 Å), 3.3 Cu–Se (2.41 Å), 1.6 Cd–Se (2.69 Å) and 1.6 Si–Se (2.30 Å) bonds per nm², for the two new faces together.", "The slab's two sides differ, so its energy and stress are their means, and any pair of numbers is in the order of the terminations.", "The slab is bare and stoichiometric. A learned potential (PET-OMat) chose its cut.", "The remaining notes are on the crystal's structure and ground state.", "r²SCAN puts Cu's and Ag's filled d levels too high, so such a compound's gap is typically 0.6 to 1.1 eV too narrow, and can close."], "caution": "Some of these results are doubtful; see the notes after them.", "structure": {"cell": {"a": 5.832, "c": 11.269}, "sites": [["Ag", "2a", 0, 0, 0], ["Cu", "2b", 0, 0, 0.5], ["Cd", "2c", 0, 0.5, 0.25], ["Si", "2d", 0, 0.5, 0.75], ["Se", "8g", 0.2054, 0.2622, 0.6265]], "relaxed_in": "r²SCAN", "starting_structure": "a calculated one from the Open Quantum Materials Database", "slab": {"atoms": 96, "thickness_A": 18.9, "surface_cell": {"a": 10.81, "b": 11.66, "gamma": 74.3}}}, "values": {"mean_surface_energy_J_per_m2": null, "ionisation_energy_eV": null, "electron_affinity_eV": null}, "ground_state": {"method": "r²SCAN", "program": "dft", "energy_above_hull_meV_per_atom": 12, "magnetic_order": "none"}, "notes_on_the_results": {"notes": ["As cut, the slab has an electric field inside, from a polar cut or from charge that passes between its sides, and it wasn't relaxed. Another termination of this face needn't have one. Such a field tilts a slab's levels, and makes its energy depend on its thickness. So its figures are unreliable, and none is given as a value."], "on_the_method": {"known_error": "None applies, since it gives no value."}}, "run_times": {"this_property": ["The learned potential PET-OMat, first guess at the structure, which DFT may not use (8 atoms): 12 s on 4 vCPUs (Intel Xeon).", "The learned potential PET-OMat, screening and relaxations of candidate slabs, 3 runs (at most 128 atoms): from 64 s (1 face) to 3.6 min (14 faces) on 16 vCPUs, summing to 6.2 min.", "r²SCAN single point, 18 runs: from 19 s (32 atoms, 6 k-points, cell with vacuum) to 7.2 min (96 atoms, 25 k-points, cell with vacuum) on 16 vCPUs (AMD EPYC), summing to 32 min.", "r²SCAN single point, 3 runs: from 29 s (8 atoms, 150 k-points) to 35 s (8 atoms, 165 k-points) on 4 vCPUs (AMD EPYC), summing to 99 s.", "r²SCAN relaxation in a fixed cell, 6 runs (cell with vacuum): from 30 s (24 atoms, 16 k-points, 5 steps) to 4.2 min (64 atoms, 12 k-points, 8 steps) on 16 vCPUs (AMD EPYC), summing to 12 min.", "r²SCAN single point with band energies, 3 runs (cell with vacuum): from 84 s (32 atoms, 25 k-points, bands at 38 k-points) to 4.0 min (64 atoms, 15 k-points, bands at 17 k-points) on 16 vCPUs (AMD EPYC), summing to 8.2 min.", "r²SCAN single point with band energies, 2 runs (8 atoms, bands at 1 k-point): 9 s (75 k-points) and 11 s (5×5×5 k-mesh) on 4 vCPUs (AMD EPYC).", "HSE06 single point with band energies (8 atoms, 75 k-points, bands at 1 k-point): 32 s on 16 vCPUs (AMD EPYC).", "HSE06 single point, 2 runs (cell with vacuum): 8.8 min (24 atoms, 9 k-points) and 23 min (32 atoms, 6 k-points) on 16 vCPUs (AMD EPYC).", "HSE06 single point (48 atoms, 6 k-points, cell with vacuum): 38 min on 32 vCPUs (AMD EPYC).", "Together these used 44 vCPU-hours.", "These runs were for 4 cuts of its faces together."]}}